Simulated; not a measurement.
{"formula": "PbZrO3", "space_group": "R-3c", "property": "large polarons", "method": {"name": "r²SCAN, by Fröhlich's model and Feynman's solution of it, from the band masses, the Born charges and the vibrations at Γ", "program": "dft", "known_error": "In our tests on six simple semiconductors and halides, the electrons' coupling lay within 20% of the value that follows from measurements in five (listed by Devreese, arXiv:cond-mat/0004497) and was half of it in CuCl (whose measured phonon we took from memory), and holes, edges of d or f bands and compounds of Pb, Bi or Po weren't tested."}, "notes": ["The values leave out spin–orbit coupling.", "The remaining notes are on the crystal's structure and ground state.", "The gap in r²SCAN is typically 20 to 30% too narrow, by our tests.", "With spin–orbit coupling a gap in r²SCAN is usually too narrow, so it needn't be nearer the real one than the gap without."], "caution": "Some of these results are doubtful; see the notes after them.", "values": {"electron_frohlich_coupling": null, "electron_polaron_binding_meV": null, "electron_polaron_mass_m_e": null, "hole_frohlich_coupling": null, "hole_polaron_binding_meV": null, "hole_polaron_mass_m_e": null, "mean_longitudinal_polar_phonon_meV": null}, "structure": {"cell": {"a": 5.864, "c": 14.259}, "sites": [["Pb", "6a", 0, 0, 0.25], ["Zr", "6b", 0, 0, 0], ["O", "18e", 0.4346, 0, 0.25]], "relaxed_in": "r²SCAN", "starting_structure": "a calculated one from the Open Quantum Materials Database"}, "ground_state": {"method": "r²SCAN", "program": "dft", "energy_above_hull_meV_per_atom": 50, "magnetic_order": "none"}, "notes_on_the_results": {"notes": ["A vibration at Γ is imaginary, at 80i cm⁻¹, so the crystal would distort. That vibration's kinetic energy is 61% O and 31% Pb. The model can't be solved with that vibration. ε∞, which doesn't depend on the vibrations, is 5.97.", "The remaining notes are on the crystal's structure and ground state.", "Another structure of this formula, a measured one (COD 2003071) in space group Pbam, lies 16 meV per atom below the crystal."]}, "run_times": {"this_property": ["r²SCAN DFPT Γ-point phonons, permittivity and Born charges with their ground state (10 atoms, 4×4×4 k-mesh, further k-points of its own for the field's response): 18 s on 16 vCPUs (AMD EPYC).", "r²SCAN single point with band energies, 2 runs (10 atoms, 4×4×4 k-mesh): 8 s (bands at 3 k-points) and 17 s (bands at 105 k-points) on 4 vCPUs (AMD EPYC).", "Together these used 6.5 vCPU-minutes."]}}